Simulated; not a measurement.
{"formula": "La4RhCu3", "space_group": "Pmm2", "property": "relaxed structure and formation energy", "method": {"name": "r²SCAN", "program": "dft", "known_error": "On alloys and other crystals with few anions or none in our tests, it missed measured formation enthalpies by 0.05 eV per atom and volumes by 1.5% on average. Its competing phases and elements may have used any of our builds. Put on one zero, their energies agreed within 0.13 meV per atom in nine of ten, but about one magnetic run in fifty ended in another state."}, "notes": ["A learned potential took the relaxation's first steps, and DFT finished it. No distortion of lower symmetry was looked for, except any that an order of spins or orbitals brings, so the crystal may be unstable against one.", "The hull is built from a list of measured and predicted phases of these elements, in the same method. Most of those were relaxed by a learned potential and then loosely by DFT, which in a few left the potential's cell as it was.", "In our tests the cohesive energies of 22 transition metals missed by 0.4 eV per atom on average, and a compound carries its elements' errors in proportion.", "The states at the Fermi level are averaged over about 0.1 eV.", "A label such as La1 counts that element's sites, in the structure's order.", "The formation energy is relative to double hcp La, fcc Rh and fcc Cu.", "Our list of phases has no other structure of this formula, so none was compared."], "caution": "Some of these results are doubtful; see the notes after them.", "structure": {"cell": {"a": 4.038, "b": 4.565, "c": 10.738}, "sites": [["La", "1a", 0, 0, 0], ["La", "1b", 0, 0.5, 0.2893], ["La", "1c", 0.5, 0, 0.5218], ["La", "1d", 0.5, 0.5, 0.7898], ["Rh", "1a", 0, 0, 0.7398], ["Cu", "1b", 0, 0.5, 0.5855], ["Cu", "1c", 0.5, 0, 0.2091], ["Cu", "1d", 0.5, 0.5, 0.0839]], "relaxed_in": "r²SCAN", "before_relaxation": {"source": "a calculated one from the Alexandria database", "space_group": "Pmm2", "cell": {"a": 4.023, "b": 4.544, "c": 10.924}, "sites": [["La", "1a", 0, 0, 0], ["La", "1b", 0, 0.5, 0.2872], ["La", "1c", 0.5, 0, 0.5189], ["La", "1d", 0.5, 0.5, 0.7852], ["Rh", "1a", 0, 0, 0.7353], ["Cu", "1b", 0, 0.5, 0.5776], ["Cu", "1c", 0.5, 0, 0.2112], ["Cu", "1d", 0.5, 0.5, 0.0802]]}}, "values": {"formation_energy_eV_per_atom": -0.316, "energy_above_hull_meV_per_atom": 33, "cohesive_energy_eV_per_atom": 4.42, "band_gap_eV": 0.0, "states_at_fermi_level_per_eV_per_atom": 0.8, "unenhanced_sommerfeld_coefficient_mJ_per_K2_per_mol_of_atoms": 1.89, "density_g_per_cm3": 7.12, "volume_Å3_per_atom": 24.74, "magnetic_order": "ferromagnetic", "kind_of_order_is_decided_in_this_method": false, "net_moment_μB_per_formula_unit": 0.44, "dimensions_of_bonding": 3, "is_polar": true, "nearest_neighbours_Å": {"Cu–Cu": 2.65, "La–Rh": 2.79, "Rh–Cu": 2.82, "La–Cu": 2.98}, "neighbours": {"La1": "1 Rh at 2.79 Å, 6 Cu (2 at 3.02 and 4 at 3.18 Å) and 8 La (4 at 3.79, 2 at 3.85 and 2 at 4.04 Å)", "La2": "7 Cu (2 at 2.99, 4 at 3.17 and 1 at 3.18 Å) and 8 La (2 at 3.85, 4 at 3.94 and 2 at 4.04 Å)", "La3": "2 Rh at 3.09 Å, 5 Cu (4 at 3.12 and 1 at 3.36 Å) and 8 La (2 at 3.67, 4 at 3.94 and 2 at 4.04 Å)", "La4": "3 Cu (2 at 2.98 and 1 at 3.16 Å), 4 Rh at 3.09 Å and 8 La (2 at 3.67, 4 at 3.79 and 2 at 4.04 Å)", "Rh": "7 La (1 at 2.79 and 6 at 3.09 Å) and 2 Cu at 2.82 Å", "Cu1": "2 Rh at 2.82 Å and 7 La (2 at 2.98, 4 at 3.12 and 1 at 3.18 Å)", "Cu2 and Cu3": "2 Cu at 2.65 Å (119° apart) and 7 La at 2.99 to 3.36 Å"}, "lowest_mixture_of_other_formulas": [{"formula": "LaCu2", "space_group": "P6/mmm", "share_of_atoms": 0.5, "formation_energy_eV_per_atom": -0.195, "structure_is_from": "the Materials Project"}, {"formula": "La7Rh3", "space_group": "P6_3mc", "share_of_atoms": 0.417, "formation_energy_eV_per_atom": -0.572, "structure_is_from": "the Materials Project"}, {"formula": "LaCu", "space_group": "Pnma", "share_of_atoms": 0.083, "formation_energy_eV_per_atom": -0.162, "structure_is_from": "the Materials Project"}], "energy_above_that_mixture_meV_per_atom": 33}, "notes_on_the_results": {"notes": ["The relaxed crystal is itself among the listed phases, one from Alexandria.", "The magnetic order is undecided, since a rougher run with opposed spins, which are slight within the atomic spheres, ended near or below parallel spins and wasn't followed up. DFT often gives a metal weak moments that the real one lacks, so this one's may not be real."]}, "run_times": {"relaxation_and_ground_state": ["The learned potential PET-MAD, first guess at the structure, which DFT may not use (8 atoms): 12 s on 4 vCPUs (Intel Xeon).", "r²SCAN single point, 8 runs (8 atoms): from 27 s (180 k-points, light settings) to 99 s (180 k-points, spin-polarised, light settings) on 4 vCPUs, summing to 7.0 min.", "r²SCAN single point, 5 runs (spin-polarised): from 23 s (16 atoms, 84 k-points, light settings) to 1.7 min (16 atoms, 96 k-points, light settings) on 16 vCPUs (AMD EPYC), summing to 4.0 min.", "r²SCAN relaxation, 2 runs (8 atoms): 14 s (192 k-points, 5 steps) and 41 s (210 k-points, spin-polarised, 6 steps) on 16 vCPUs (AMD EPYC).", "r²SCAN single point with band energies (8 atoms, 432 k-points, bands at 225 k-points, spin-polarised): 51 s on 16 vCPUs (AMD EPYC).", "Together these used 2.0 vCPU-hours."]}}